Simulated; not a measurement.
{"conductor": "Ru (hcp)", "grain_boundary": "asymmetric 64° boundary (8 -9 1 12)/(3 2 -5 -18)", "guest": "C", "series": ["One C atom in each repeat of the asymmetric 64° boundary (8 -9 1 12)/(3 2 -5 -18) of Ru (hcp)"], "method_of_the_energies": "Plane-wave PAW DFT in our DFT code, at 0 K, without vibrations or spin–orbit coupling. The periodic cell has 288 atoms, and two boundaries about 16 Å apart, which an inversion makes alike. r²SCAN relaxed its atoms (to 0.015 eV/Å, on a coarser mesh, and without the program's test for saddles) and its third vector. The energies are single points on a mesh of 16 k-points in the whole zone, in a single layer along the normal, with a Gaussian smearing of 0.15 eV extrapolated to none, and with the search for lower electronic states on. Those in PBEsol and RPBE are on r²SCAN's structures, scaled evenly to each method's own bulk volume. The plane waves fade out smoothly around 540 eV in r²SCAN, 510 eV in PBEsol and 510 eV in RPBE. The segregation energy is the cost of moving the guest to the boundary from the perfect crystal, so a negative one favours the boundary. In the perfect crystal the guest has the lowest of 3 forms that r²SCAN relaxed, in holes that a learned potential proposed or in an atom's place. That cell is fixed, and has 144 sites and 66 k-points. Any of the host's atoms that are gained or lost count at the bulk's energy. The clean boundary has the same cutoffs and k-points.", "method_of_the_resistance": "Landauer transmission at zero bias between two semi-infinite perfect crystals, from plane-wave PAW DFT in our DFT code, in r²SCAN, PBEsol and LAK (the meta-GGA of Lebeda, Aschebrock and Kümmel), all on one structure. The junction's potential comes from a slab of 420 atoms, with about 15 Å or more of each crystal, k-points that span 38 Å or more, a Gaussian smearing of 0.1 eV and no search for lower electronic states. Each crystal's potential comes from a bulk run of its own. The plane waves fade out smoothly around 540 eV in r²SCAN, 510 eV in PBEsol and 570 eV in LAK. The conductance per area, G, is averaged over the electrons' energies at 300 K, with the atoms at rest, and is summed over 42 inequivalent k-points in r²SCAN, on a fixed mesh of 10×8. With G₁ and G₂ the perfect crystals' ballistic conductances, the specific resistance is 1/G − (1/G₁ + 1/G₂)/2, a formula that takes the arriving electrons' directions to be randomised. 1 fΩ m² is 10⁻¹⁵ Ω m². The junction is one boundary of the periodic cell, cut midway to the next on each side, and not relaxed again. The program's second, refined self-consistent run was left out.", "structure_found_by": "The clean boundary is the lowest that r²SCAN relaxed after a search on learned potentials. The learned potential PET-MAD relaxed one C atom in each of 186 of the boundary's holes, which gave 106 unlike sites that lie within 4 Å of its plane and beside a disturbed atom. This series takes that potential's three lowest, and others spread evenly over its ranks. This one was number 101 from the lowest, and r²SCAN relaxed it, with no annealing. The guests repeat with the cell.", "tests": "For three lone O and C atoms at such boundaries in Ru and Cu, finer meshes at the boundary changed the segregation energy by at most 0.025 eV (2.5%). A finer sum over k-points, with 15 Å of each crystal in place of 11, changed the added resistance by at most 3% of itself. Thicker grains weren't tested with a guest. Without one, grains about 1.7 times as thick changed the resistance by 7% in MoSi2, by 4% in Cu and by under 2% in seven other conductors. On 15 ordered grain boundaries in 11 conductors, 25 Å of each crystal in the slab changed the resistance by at most 0.5%. As a second code, SIESTA with TBtrans repeated 21 of our smaller general boundaries and faults in PBEsol, on the same structures and by the same formula. Of those, 9 had guests, and all were drawn at random. Our DFT code's whole resistance differed from SIESTA's by a median 0.9%, and by at most 19%.", "lab_check": "We found no usable measurement of what a known amount of an impurity adds to a boundary's resistance. On elemental metals' clean boundaries this method missed its lab check, as in earlier studies, since real polycrystals resisted up to several times as much. These energies haven't been compared with measurements.", "geometry": {"chosen": "At random, from the boundaries with unlike planes on the two sides that fit a small periodic cell, are turned by over 15° and lie over 10° from a symmetric one. It stands for a general boundary, but isn't a draw from a real film's.", "lower grain": {"plane": "(8 -9 1 12)", "along_x": "[-2 -5 7 -3]"}, "upper grain": {"plane": "(3 2 -5 -18)", "along_x": "[-5 -2 7 -3]"}, "disorientation_deg": 64, "that_smallest_equivalent_rotation's_axis_from_the_boundary's_normal_deg": 71, "largest_strain_of_either_grain_in_the_plane_percent": 0.09, "r²SCAN_lattice_constants_A": [2.704, 2.704, 4.262]}, "guests_per_nm2": 0.8, "segregation_energy_eV": {"r²SCAN": 0.72, "PBEsol": 0.83, "RPBE": 0.72}, "resistance": {"r²SCAN": {"specific_resistance_fOhm_m2": 0.753, "conductance_per_fOhm_m2": 0.7508, "perfect_crystal's_ballistic_conductance_per_fOhm_m2": {"lower grain": 1.69, "upper grain": 1.76}, "percent_of_channels_reflected": {"lower grain": 55.6, "upper grain": 57.4}, "percent_that_must_reflect_for_want_of_a_channel_at_the_same_wavevector_of_this_cell": {"lower grain": 2.0, "upper grain": 6.0}, "change_in_the_resistance_on_every_other_k_point_percent": 0.1}, "PBEsol": {"specific_resistance_fOhm_m2": 0.752, "conductance_per_fOhm_m2": 0.7494, "perfect_crystal's_ballistic_conductance_per_fOhm_m2": {"lower grain": 1.68, "upper grain": 1.75}, "percent_of_channels_reflected": {"lower grain": 55.5, "upper grain": 57.2}, "percent_that_must_reflect_for_want_of_a_channel_at_the_same_wavevector_of_this_cell": {"lower grain": 2.0, "upper grain": 6.0}, "change_in_the_resistance_on_every_other_k_point_percent": 0.2}, "LAK": {"specific_resistance_fOhm_m2": 0.76, "conductance_per_fOhm_m2": 0.7476, "perfect_crystal's_ballistic_conductance_per_fOhm_m2": {"lower grain": 1.7, "upper grain": 1.77}, "percent_of_channels_reflected": {"lower grain": 55.9, "upper grain": 57.8}, "percent_that_must_reflect_for_want_of_a_channel_at_the_same_wavevector_of_this_cell": {"lower grain": 2.0, "upper grain": 6.0}, "change_in_the_resistance_on_every_other_k_point_percent": -0.2}}, "its_range_across_methods_as_percent_of_their_mean": 1.1, "resistivity_that_one_such_boundary_across_a_line_every_10_nm_would_add_uOhm_cm": {"r²SCAN": 7.53, "PBEsol": 7.52, "LAK": 7.6}, "the_clean_boundary": {"r²SCAN_energy_J_m2": 2.11, "specific_resistance_fOhm_m2": {"r²SCAN": 0.692, "PBEsol": 0.692, "LAK": 0.699}}, "added_resistance": {"fOhm_m2": {"r²SCAN": 0.061, "PBEsol": 0.06, "LAK": 0.062}, "as_percent_of_the_clean": {"r²SCAN": 8.8, "PBEsol": 8.7, "LAK": 8.8}, "agreement": "Every method has the resistance rise.", "fOhm_m2_on_every_other_k_point": {"r²SCAN": 0.06, "PBEsol": 0.059, "LAK": 0.06}}, "the_boundary": {"about": "In r²SCAN, against the perfect crystal with as many atoms. An atom is disturbed if its dozen or so nearest neighbours lie, as a root mean square, over 0.26 Å from their places on either side. Those counts, the distances and the holes are of the host's atoms alone. A guest's neighbours reach to 1.25 times its shortest bond to another element, allowing for the atoms' sizes.", "guests": [{"height_over_the_boundary's_plane_A": 2.9, "neighbours_A": [["Ru", 1.85], ["Ru", 1.9], ["Ru", 1.95], ["Ru", 1.96]], "Voronoi_volume_A3": 9.5, "Bader_charge_e": -0.68}], "the_guest_in_the_bulk": {"sort": "an added atom", "neighbours_A": [["Ru", 2.0], ["Ru", 2.0], ["Ru", 2.0], ["Ru", 2.0], ["Ru", 2.0], ["Ru", 2.0]], "Voronoi_volume_A3": 8.0, "Bader_charge_e": -0.9}, "farthest_that_a_host_atom_moved_A": 0.63, "with_the_guests": {"repeat's_area_A2": 124.5, "excess_volume_A3_per_A2": 0.32, "disturbed_atoms_per_nm2": 36.2, "thickness_of_their_layer_A": 7.5, "change_in_pairs_within_3.24_A_per_nm2": {"Ru–Ru": -13.7}, "shortest_distances_A": {"Ru–Ru": {"here": 2.35, "in_the_bulk": 2.64}}, "roomiest_hole's_distance_to_its_atoms_A": {"here": 2.22, "in_the_bulk": 1.89}}, "clean": {"repeat's_area_A2": 124.5, "excess_volume_A3_per_A2": 0.28, "disturbed_atoms_per_nm2": 32.9, "thickness_of_their_layer_A": 5.3, "change_in_pairs_within_3.24_A_per_nm2": {"Ru–Ru": -15.3}, "shortest_distances_A": {"Ru–Ru": {"here": 2.32, "in_the_bulk": 2.64}}, "roomiest_hole's_distance_to_its_atoms_A": {"here": 2.22, "in_the_bulk": 1.89}}}, "structure": {"repeat_in_the_plane_A": [[10.6408, 0.0, 0.0], [1.3638, 11.6981, 0.0]], "lower_crystal": {"fills_the_heights_below_A": 0.0, "vectors_A": [[-10.6408, 0.0, 0.0], [-1.3638, -11.6981, 0.0], [2.4041, -1.2175, 0.2169]], "atoms_A": [["Ru", 1.792, 7.584, -2.567], ["Ru", 1.282, 7.027, -0.036]]}, "atoms_between_A": [["Ru", 10.721, 4.664, 0.043], ["Ru", 3.678, 5.82, 0.178], ["Ru", 2.484, 3.449, 0.229], ["Ru", 6.098, 4.585, 0.383], ["Ru", 4.888, 2.225, 0.467], ["Ru", 8.493, 3.368, 0.625], ["Ru", 7.293, 1.014, 0.7], ["Ru", 10.873, 2.146, 0.827], ["Ru", 11.054, 11.496, 0.893], ["Ru", 2.667, 0.935, 1.062], ["Ru", 2.843, 10.297, 1.144], ["Ru", 6.42, 11.422, 1.272], ["Ru", 5.228, 9.065, 1.334], ["Ru", 8.841, 10.203, 1.48], ["Ru", 7.624, 7.861, 1.577], ["Ru", 11.243, 9.008, 1.688], ["Ru", 10.039, 6.628, 1.773], ["Ru", 3.007, 7.772, 1.89], ["Ru", 1.802, 5.429, 1.982], ["Ru", 4.212, 4.183, 2.122], ["Ru", 5.402, 6.552, 2.14], ["Ru", 7.788, 5.33, 2.332], ["Ru", 6.608, 2.956, 2.441], ["Ru", 10.221, 4.1, 2.573], ["Ru", 9.017, 1.735, 2.645], ["Ru", 1.954, 2.908, 2.756], ["Ru", 0.764, 0.553, 2.841], ["Ru", 4.425, 1.657, 3.042], ["Ru", 4.56, 11.034, 3.119], ["Ru", 6.954, 9.814, 3.311], ["Ru", 6.776, 0.468, 3.317], ["Ru", 10.557, 10.892, 3.444], ["Ru", 9.351, 8.589, 3.494], ["Ru", 1.132, 7.404, 3.653], ["Ru", 2.329, 9.733, 3.759], ["Ru", 4.701, 8.524, 3.853], ["Ru", 3.496, 6.193, 3.964], ["Ru", 7.146, 7.247, 4.108], ["Ru", 5.935, 4.904, 4.158], ["Ru", 9.492, 6.141, 4.257], ["Ru", 8.33, 3.725, 4.325], ["Ru", 3.632, 3.722, 4.52], ["Ru", 1.317, 4.858, 4.539], ["Ru", 10.742, 2.551, 4.682], ["Ru", 2.472, 1.261, 4.693], ["Ru", 6.14, 2.4, 5.027], ["Ru", 8.557, 1.082, 5.129], ["Ru", 4.86, 0.122, 5.244], ["Ru", 8.664, 10.5, 5.304], ["Ru", 0.262, 0.06, 5.37], ["Ru", 11.056, 9.422, 5.587], ["Ru", 4.012, 10.399, 5.702], ["Ru", 6.386, 9.198, 5.708], ["Ru", 5.249, 6.868, 5.789], ["Ru", 2.916, 8.064, 5.797], ["Ru", 11.26, 6.942, 6.042], ["Ru", 8.944, 7.993, 6.045], ["Ru", 10.018, 4.624, 6.169], ["Ru", 7.387, 5.262, 6.288], ["Ru", 3.987, 2.556, 6.525], ["Ru", 3.149, 5.383, 6.531], ["Ru", 8.437, 2.818, 6.775], ["Ru", 1.482, 3.294, 6.925], ["Ru", 2.202, 0.763, 7.1], ["Ru", 6.803, 0.502, 7.151], ["Ru", 1.956, 10.348, 7.52], ["Ru", 7.052, 7.54, 7.568], ["Ru", 6.157, 3.116, 7.636], ["Ru", 10.463, 1.229, 7.855], ["Ru", 6.488, 10.243, 7.879], ["Ru", 4.487, 8.293, 7.925], ["Ru", 1.022, 5.649, 7.999], ["Ru", 5.31, 5.707, 8.03], ["Ru", 10.813, 8.496, 8.125], ["Ru", 4.511, 0.954, 8.346], ["Ru", 10.147, 10.918, 8.498], ["Ru", 9.308, 6.418, 8.53], ["Ru", 9.923, 3.813, 8.549], ["Ru", 3.683, 3.67, 8.739], ["Ru", 4.13, 10.688, 8.902], ["Ru", 7.425, 4.929, 9.054], ["Ru", 8.082, 1.802, 9.057], ["Ru", 3.143, 6.241, 9.142], ["Ru", 8.434, 9.001, 9.203], ["Ru", 2.005, 1.664, 9.409], ["Ru", 2.419, 8.741, 9.564], ["Ru", 7.763, 11.542, 9.693], ["Ru", 1.669, 11.338, 9.939], ["Ru", 1.416, 4.113, 9.942], ["C", 7.281, 3.333, 9.972], ["Ru", 6.54, 7.09, 9.995], ["Ru", 5.547, 2.433, 10.154], ["Ru", 11.289, 6.79, 10.223], ["Ru", 6.0, 9.575, 10.367], ["Ru", 10.316, 2.156, 10.484], ["Ru", 4.956, 5.023, 10.588], ["Ru", 10.637, 9.343, 10.597], ["Ru", 3.905, 0.431, 10.814], ["Ru", 9.571, 4.819, 10.861], ["Ru", 4.286, 7.623, 11.027], ["Ru", 8.591, 0.172, 11.077], ["Ru", 8.89, 7.345, 11.211], ["Ru", 3.271, 3.016, 11.268], ["Ru", 3.572, 10.168, 11.412], ["Ru", 7.911, 2.719, 11.661], ["Ru", 2.564, 5.62, 11.669], ["Ru", 8.213, 9.92, 11.708], ["Ru", 7.205, 5.368, 11.896], ["Ru", 1.538, 1.023, 11.913], ["Ru", 1.851, 8.189, 12.082], ["Ru", 6.152, 0.78, 12.179], ["Ru", 0.817, 3.608, 12.36], ["Ru", 6.487, 7.965, 12.406], ["Ru", 11.823, 10.74, 12.521], ["Ru", 5.473, 3.394, 12.651], ["Ru", 10.774, 6.194, 12.724], ["Ru", 5.804, 10.515, 12.824], ["Ru", 9.798, 1.591, 12.996], ["Ru", 4.78, 5.973, 13.045], ["Ru", 10.093, 8.761, 13.148], ["Ru", 3.762, 1.389, 13.281], ["Ru", 9.071, 4.212, 13.402], ["Ru", 4.085, 8.539, 13.49], ["Ru", 9.409, 11.327, 13.612], ["Ru", 3.07, 3.978, 13.708], ["Ru", 8.378, 6.78, 13.813], ["Ru", 3.402, 11.105, 13.92], ["Ru", 7.338, 2.202, 14.109], ["Ru", 2.366, 6.563, 14.115], ["Ru", 7.698, 9.364, 14.266], ["Ru", 1.361, 1.986, 14.358], ["Ru", 6.664, 4.808, 14.477], ["Ru", 1.679, 9.13, 14.552], ["Ru", 5.644, 0.224, 14.712], ["Ru", 0.657, 4.581, 14.784], ["Ru", 5.973, 7.377, 14.917], ["Ru", 11.639, 11.682, 14.999], ["Ru", 4.947, 2.808, 15.142], ["Ru", 10.6, 7.147, 15.187], ["Ru", 5.287, 9.95, 15.367], ["Ru", 9.587, 2.576, 15.425], ["Ru", 4.256, 5.404, 15.575], ["Ru", 9.924, 9.71, 15.64], ["Ru", 3.237, 0.818, 15.809]], "upper_crystal": {"fills_the_heights_above_A": 15.826, "vectors_A": [[-10.6408, 0.0, 0.0], [-1.3638, -11.6981, 0.0], [-1.0267, -4.5604, 0.2167]], "atoms_A": [["Ru", 3.234, 0.828, 15.79], ["Ru", 2.038, -0.592, 13.912]]}}, "run_times": ["relaxations of the guest in the boundary's holes, on the learned potential PET-MAD (288 atoms): 1,376 s on 32 vCPUs (AMD EPYC).", "r²SCAN relaxation of the boundary with its guest, in our DFT code (288 atoms): 28 s on one H200.", "r²SCAN single points of the grains' perfect crystals, in our DFT code, 2 runs (2 atoms): 10 to 17 s each on one H200.", "r²SCAN relaxation of the clean boundary, in our DFT code (286 atoms): 11 s on one H200.", "relaxations of the guest in the perfect crystal's holes, on the learned potential PET-MAD (145 atoms): 63 s on 16 vCPUs (Intel Xeon).", "r²SCAN relaxation of the guest in the perfect crystal, in our DFT code, 3 runs (144 to 145 atoms): 190 to 307 s each on 16 vCPUs (AMD EPYC).", "r²SCAN single point of the perfect supercell, in our DFT code (144 atoms): 56 s on 16 vCPUs (AMD EPYC).", "r²SCAN single point of the guest in the perfect crystal, in our DFT code (145 atoms): 96 s on one H200.", "r²SCAN single point of the perfect supercell, in our DFT code (144 atoms): 72 s on one H200.", "PBEsol relaxation of the bulk, in our DFT code (2 atoms): 8 s on 16 vCPUs (AMD EPYC).", "PBEsol single point of the guest in the perfect crystal, in our DFT code (145 atoms): 54 s on one H200.", "PBEsol single point of the perfect supercell, in our DFT code (144 atoms): 40 s on one H200.", "RPBE relaxation of the bulk, in our DFT code (2 atoms): 9 s on 16 vCPUs (AMD EPYC).", "RPBE single point of the guest in the perfect crystal, in our DFT code (145 atoms): 67 s on one H200.", "RPBE single point of the perfect supercell, in our DFT code (144 atoms): 44 s on one H200.", "r²SCAN single point of the bicrystal with its guests, in our DFT code (288 atoms): 119 s on one H200.", "PBEsol single point of the bicrystal with its guests, in our DFT code (288 atoms): 67 s on one H200.", "PBEsol single points of the grains' perfect crystals, in our DFT code (2 atoms): 16 s on one H200.", "RPBE single point of the bicrystal with its guests, in our DFT code (288 atoms): 63 s on one H200.", "RPBE single points of the grains' perfect crystals, in our DFT code (2 atoms): 11 s on one H200.", "r²SCAN single point of the bicrystal, in our DFT code (286 atoms): 116 s on one H200.", "PBEsol single point of the bicrystal, in our DFT code (286 atoms): 81 s on one H200.", "RPBE single point of the bicrystal, in our DFT code (286 atoms): 64 s on one H200.", "r²SCAN transmission in our DFT code, 2 runs (419 to 420 atoms): 437 to 450 s each on one H200.", "PBEsol transmission in our DFT code, 2 runs (419 to 420 atoms): 388 to 396 s each on one H200.", "LAK transmission in our DFT code, 2 runs (419 to 420 atoms): 480 to 487 s each on one H200.", "r²SCAN relaxation of the boundary with its guests taken out again, in our DFT code (286 atoms): 27 s on one H200."]}